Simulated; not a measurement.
{"formula": "Rb3HoEr2O6", "space_group": "C2/m", "property": "band gap", "method": {"name": "HSE06, without phonons or spin–orbit coupling", "program": "our DFT code", "known_error": "In our tests on crystals other than halides to which it gave 4 to 6 eV, HSE06 missed 14 measured band gaps by 0.4 eV on average, nearly always too narrow, and 28 edges of absorption by as much, either way."}, "notes": ["HSE06's band edges were sought on its k-mesh, at points where the ground state's bands lie at or near their edges, and where its own levels pointed to a narrower gap. So a place that symmetry doesn't fix is usually taken from those bands, and is only rough.", "Real 4f levels can lie within the gap, and absorb light below it.", "Coordinates of k are in the reciprocal axes of the conventional cell.", "The remaining notes are on the crystal's structure and ground state.", "Ho and Er are calculated as trivalent, with their 4f electrons held in the core, so those moments and levels are left out. Their PAW files are pslibrary's, regenerated with an added f projector that was set by agreement with VASP."], "structure": {"cell": {"a": 5.962, "b": 10.326, "c": 6.793, "beta": 107.01}, "sites": [["Rb", "2a", 0, 0, 0], ["Rb", "4g", 0, 0.3333, 0], ["Ho", "2d", 0, 0.5, 0.5], ["Er", "4h", 0, 0.1667, 0.5], ["O", "4i", 0.2234, 0, 0.6744], ["O", "8j", 0.2255, 0.3327, 0.6744]], "relaxed_in": "r²SCAN", "starting_structure": "a calculated one from the Alexandria database"}, "values": {"band_gap_eV": 5.12, "gap_type": "indirect", "valence_top_at": "Γ", "conduction_bottom_at": "zone-boundary point k = (0, 1, 0)", "least_direct_gap_eV": 5.22, "least_direct_gap_at": "near k = (0.5, 0.41, −0.5)"}, "ground_state": {"method": "r²SCAN", "program": "our DFT code", "energy_above_hull_meV_per_atom": 0, "band_gap_eV": 4.13, "magnetic_order_without_4f_moments": "none"}, "run_times": {"this_property": ["Our DFT code, HSE06 single point with band energies (12 atoms, 30 k-points, bands at 8 k-points): 2.1 min on 16 vCPUs (Intel Xeon)."]}}